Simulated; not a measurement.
{"formula": "LaPdPt3B", "space_group": "P6/mmm", "property": "orbital make-up of the electronic states", "method": {"name": "r²SCAN, with Löwdin's projections of the states", "program": "our DFT code", "known_error": "In our tests on 61 crystals, our DFT code and VASP agreed within 0.05 eV on a centre and 1 point on a share nine times in ten, but another choice of orbitals often changes a share by 10 to 60% of itself, and typically moves a centre by 0.1 eV, or by 0.3 for an early metal's d and 0.7 for a metal's p."}, "notes": ["Our DFT code projects the states on free atoms' orbitals, made orthogonal by Löwdin's method, and our own script averages over energy, so counts and shares are approximate.", "A shell's centre is the mean energy of the middle 80% of its filled states, over all its element's atoms, and its marks are the means around their 10% and 90% points. Its count includes its share of the bonds, so a formally empty shell has one too.", "Energies are from the Fermi level, and states are counted down to −12 eV, or −17 for La 5d and B 2p. A shell may have gaps between its marks, so its centre is a mean and needn't be a level. Weight in a distant band can pull a mark far out, and the centre too.", "Densities of states are of both spins, and are converged to about 5%, except beside narrow peaks and in dips. Those at the Fermi level are averaged over about 0.1 eV, so beside a steep edge they take in its tail.", "The rest of the states lies in shells that aren't named, such as most elements' outer s, or in no orbital, as between the atoms. Most metals' empty p shells aren't projected on, so their neighbours' counts and shares take in part of that weight.", "The d shell of La is wide enough to take in part of the neighbours' states, so its weight in the filled states and at the Fermi level can be too high.", "The f shell of La is empty in the free atom, so its count is mixed in from other states, and its weight in the filled states and at the Fermi level depends much on the projection.", "These states are calculated without spin–orbit coupling, which would split Pt 5d."], "structure": {"cell": {"a": 5.494, "c": 7.666}, "sites": [["La", "1a", 0, 0, 0], ["La", "1b", 0, 0, 0.5], ["Pd", "2c", "1/3", "2/3", 0], ["Pt", "6i", 0.5, 0, 0.3004], ["B", "2d", "1/3", "2/3", 0.5]], "relaxed_in": "r²SCAN", "starting_structure": "a calculated one, made by putting other elements into a structure from the Materials Project or the Crystallography Open Database and relaxing it with the learned potential PET-OMat"}, "values": {"filled_shells": {"La 5d": {"electrons_per_atom": 2.0, "centre_eV": -3.45, "lower_mark_eV": -6.9, "upper_mark_eV": -0.7}, "La 4f": {"electrons_per_atom": 0.2, "centre_eV": -2.66, "lower_mark_eV": -5.4, "upper_mark_eV": -0.6}, "Pd 4d": {"electrons_per_atom": 9.3, "centre_eV": -2.61, "lower_mark_eV": -4.5, "upper_mark_eV": -1.2}, "Pt 5d": {"electrons_per_atom": 8.9, "centre_eV": -3.96, "lower_mark_eV": -6.4, "upper_mark_eV": -1.7}, "B 2p": {"electrons_per_atom": 2.5, "centre_eV": -5.38, "lower_mark_eV": -7.8, "upper_mark_eV": -1.3}}, "states_at_the_fermi_level_per_eV_per_atom": 0.32, "mean_states_per_eV_per_atom_in_ranges_from_the_fermi_level": {"−1.5 to 0 eV": 0.62, "−0.3 to 0 eV": 0.3, "0 to 0.3 eV": 0.3, "0 to 1.5 eV": 0.45}, "shares_at_the_fermi_level_percent": {"La 5d": 27, "Pt 5d": 25, "B 2p": 11, "Pd 4d": 10, "La 4f": 3, "the rest": 25}, "states_at_the_fermi_level_per_eV_per_atom_of_its_element": {"La 5d": 0.51, "La 4f": 0.058, "Pd 4d": 0.19, "Pt 5d": 0.16, "B 2p": 0.21}}, "ground_state": {"method": "r²SCAN", "program": "our DFT code", "energy_above_hull_meV_per_atom": 0, "magnetic_order": "none"}, "notes_on_the_results": {"notes": ["Within 1.5 eV of the Fermi level the density of states, per eV and atom and averaged over about 0.1 eV, is highest (1.16) at −1.40 eV. Within 1.5 eV of the Fermi level it is lowest (0.28) at +0.15 eV."]}, "run_times": {"this_property": ["Our DFT code, r²SCAN single point with density of states (12 atoms, 320 k-points, 1,764-point k-mesh for the density of states): 21 s on 16 vCPUs (AMD EPYC)."]}}